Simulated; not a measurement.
{"formula": "Y3Zn4Al7", "space_group": "C2/m", "property": "Bader charges", "method": {"name": "r²SCAN, with Bader's analysis of the density", "program": "our DFT code", "known_error": "In our tests on over 100 crystals, our DFT code's and VASP's mean charges of an element differed by 0.01 e in the median, and by about 0.3 e at most, in perchlorates, where our DFT code's match a calculation with all the electrons."}, "notes": ["Sites are numbered by element in the order of the structure's list, and are given only where an element's atoms differ by 0.05 e or more.", "A Bader charge is not an oxidation state: in a salt it's usually smaller, and in an alloy it also counts how the atoms share the space.", "Our own script averages the atoms' charges, and gives any maximum of the density on a bond between two like atoms of a non-metal or metalloid to those atoms.", "Electrons between the atoms, as in an electride, count as an atom's unless the density has a maximum there."], "values": {"mean_charges_e": {"Y": 1.54, "Zn": -1.66, "Al": 0.29}, "charges_of_unlike_sites_e": {"Y1": 1.59, "Y2": 1.51, "Zn1": -1.51, "Zn2": -1.81, "Al1": -0.05, "Al2": 0.31, "Al3": 0.55, "Al4": 0.18}, "mean_basin_volumes_Å3": {"Y": 16.2, "Zn": 23.6, "Al": 16.2}}, "structure": {"cell": {"a": 15.805, "b": 4.173, "c": 9.796, "beta": 127.31}, "sites": [["Y", "2a", 0, 0, 0], ["Y", "4i", 0.3159, 0, 0.3101], ["Zn", "4i", 0.1287, 0, 0.8501], ["Zn", "4i", 0.3411, 0, 0.7292], ["Al", "2c", 0, 0, 0.5], ["Al", "4i", 0.1573, 0, 0.4237], ["Al", "4i", 0.3301, 0, 0.9729], ["Al", "4i", 0.4931, 0, 0.7092]], "relaxed_in": "r²SCAN", "starting_structure": "a calculated one from the Alexandria database"}, "ground_state": {"method": "r²SCAN", "program": "our DFT code", "energy_above_hull_meV_per_atom": 17, "magnetic_order": "none"}, "run_times": {"this_property": ["Our DFT code, r²SCAN single point with Bader charges (14 atoms, 375 k-points): 22 s on 16 vCPUs (AMD EPYC)."]}}